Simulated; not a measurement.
{"formula": "MnCoZn2", "space_group": "I4/mmm", "property": "relaxed structure and formation energy", "method": {"name": "r²SCAN", "program": "dft", "known_error": "On magnetic metals in our tests, it missed measured formation enthalpies by 0.08 eV per atom and volumes by 2% on average. Its competing phases and elements may have used any of our builds. Put on one zero, their energies agreed within 0.13 meV per atom in nine of ten, but about one magnetic run in fifty ended in another state."}, "notes": ["A learned potential took the relaxation's first steps, and DFT finished it. No distortion of lower symmetry was looked for, except any that an order of spins or orbitals brings, so the crystal may be unstable against one.", "The hull is built from a list of measured and predicted phases of these elements, in the same method. Most of those were relaxed by a learned potential and then loosely by DFT, which in a few left the potential's cell as it was.", "In our tests the cohesive energies of 22 transition metals missed by 0.4 eV per atom on average, and a compound carries its elements' errors in proportion.", "The states at the Fermi level are averaged over about 0.1 eV.", "A label such as Zn1 counts that element's sites, in the structure's order.", "The formation energy is relative to antiferromagnetic δ-Mn (lower in r²SCAN than its usual form), ferromagnetic fcc Co (lower in r²SCAN than its usual form) and hcp Zn.", "r²SCAN puts the magnetic metals Cr, Fe and Co too low in energy beside many of their compounds, so one that has been made can seem unstable, most of all where that element is among its competing phases. In our tests, the formation energies of CoSb, Co₂P, Zr₂Co, HfCo₂, FeGe, FeSi and Cr₃Si lay about 0.1 to 0.2 eV per atom above measured ones, but those of Pt's alloys with Cr or Fe (CrPt₃, FePt, FePt₃ and Fe₃Pt) lay about as far below.", "r²SCAN can give a metal moments that are too large, or that the real one lacks, and can choose the wrong order."], "structure": {"cell": {"a": 4.198, "c": 11.633}, "sites": [["Mn", "4e", 0, 0, 0.1346], ["Co", "4d", 0, 0.5, 0.25], ["Zn", "4c", 0, 0.5, 0], ["Zn", "4e", 0, 0, 0.364]], "relaxed_in": "r²SCAN", "before_relaxation": {"source": "a calculated one from the Alexandria database", "space_group": "I4/mmm", "cell": {"a": 3.982, "c": 13.087}, "sites": [["Mn", "4e", 0, 0, 0.1388], ["Co", "4d", 0, 0.5, 0.25], ["Zn", "4c", 0, 0.5, 0], ["Zn", "4e", 0, 0, 0.3636]]}}, "values": {"formation_energy_eV_per_atom": -0.125, "energy_above_hull_meV_per_atom": 10, "cohesive_energy_eV_per_atom": 2.85, "band_gap_eV": 0.0, "states_at_fermi_level_per_eV_per_atom": 0.32, "unenhanced_sommerfeld_coefficient_mJ_per_K2_per_mol_of_atoms": 0.75, "density_g_per_cm3": 7.92, "volume_Å3_per_atom": 12.81, "magnetic_order": "antiferromagnetic", "kind_of_order_is_decided_in_this_method": true, "net_moment_μB_per_formula_unit": 0.0, "dimensions_of_bonding": 3, "is_polar": false, "nearest_neighbours_Å": {"Co–Zn": 2.48, "Mn–Co": 2.49, "Mn–Zn": 2.62}, "neighbours": {"Mn": "4 Co at 2.49 Å and 9 Zn (4 at 2.62, 1 at 2.67 and 4 at 2.97 Å)", "Co": "6 Zn (4 at 2.48 and 2 at 2.91 Å) and 4 Mn at 2.49 Å", "Zn1": "4 Mn at 2.62 Å, 8 Zn (4 at 2.63 and 4 at 2.97 Å) and 2 Co at 2.91 Å", "Zn2": "4 Co at 2.48 Å, 4 Zn at 2.63 Å and 5 Mn (1 at 2.67 and 4 at 2.97 Å)"}, "shortest_distances_of_other_pairs_Å": {"Co–Co": 2.97, "Mn–Mn": 3.13}, "lowest_mixture_of_other_formulas": [{"formula": "Mn2CoZn2", "space_group": "I4/mmm", "share_of_atoms": 0.625, "formation_energy_eV_per_atom": -0.162, "structure_is_from": "our own calculations"}, {"formula": "Co2Zn3", "space_group": "P4_132", "share_of_atoms": 0.273, "formation_energy_eV_per_atom": -0.069, "structure_is_from": "our own calculations"}, {"formula": "Co2Zn11", "space_group": "I-43m", "share_of_atoms": 0.102, "formation_energy_eV_per_atom": -0.065, "structure_is_from": "the Materials Project"}], "energy_above_that_mixture_meV_per_atom": 2}, "notes_on_the_results": {"notes": ["The crystal lies 10 meV per atom above another structure of this formula, one from Alexandria in space group I4/mmm too but with its atoms arranged differently. That structure has a formation energy of −0.135 eV per atom and 12.7 Å³ per atom, and is listed with 4 atoms in its primitive cell. On its own mesh of k-points, that structure's gap is zero in r²SCAN."]}, "run_times": {"relaxation_and_ground_state": ["The learned potential PET-OMat, first guess at the structure, which DFT may not use (8 atoms): 10 s on 4 vCPUs (AMD EPYC).", "r²SCAN single point, 16 runs (spin-polarised): from 8 s (8 atoms, 100 k-points) to 32 s (8 atoms, 512 k-points, light settings) on 4 vCPUs (AMD EPYC), summing to 4.9 min.", "r²SCAN single point, 16 runs (16 atoms, spin-polarised): from 9 s (256 k-points, light settings) to 39 s (288 k-points, light settings) on 16 vCPUs (AMD EPYC), summing to 4.0 min.", "r²SCAN relaxation, 4 runs (spin-polarised): from 12 s (8 atoms, 400 k-points, 7 steps) to 58 s (16 atoms, 200 k-points, 11 steps) on 16 vCPUs (AMD EPYC), summing to 2.0 min.", "r²SCAN single point with band energies (16 atoms, 432 k-points, bands at 121 k-points, spin-polarised): 27 s on 16 vCPUs (AMD EPYC).", "Together these used 2.1 vCPU-hours."]}}